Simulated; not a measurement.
{"formula": "Nd3SbO7", "space_group": "Cmcm", "property": "elastic stiffness", "method": {"name": "r²SCAN, from the stresses under strains of about 1% with the atoms relaxed, at 0 K", "program": "our DFT code", "known_error": "In our tests of r²SCAN on semiconductors and insulators without moments, the bulk modulus was typically 6% from the measured one (167 crystals), and the shear modulus 4%, mostly too high (57)."}, "notes": ["The constants are the independent ones, in Voigt's notation, with x along a and y in the plane of a and b.", "The first three moduli are a polycrystal's, as Hill's means of Reuss's and Voigt's bounds, and they give the sound speeds and the Debye temperature. The hydrostatic bulk modulus is a single crystal's, in the limit of zero pressure. The minimum conductivity is Cahill's estimate of what vibrations alone would carry in the same solid fully disordered, at high temperature, and isn't the crystal's.", "An elastically stable crystal can still have unstable vibrations.", "With 4f held in the core, any softening from those electrons' order or their response to a strain is left out. In our tests on 19 such crystals of trivalent lanthanides, eight of them elements, the bulk modulus was typically 4% from the measured one.", "The values leave out spin–orbit coupling.", "The remaining notes are on the crystal's structure and ground state.", "Nd is calculated as trivalent, with its 4f electrons held in the core, so their moment and levels are left out. Its PAW file is pslibrary's, regenerated with an added f projector that was set by agreement with VASP.", "The gap in r²SCAN is usually too narrow, but the 4f levels that are left out, above all Pr's and Tb's, can really lie inside a wide gap, and make the real one narrower still.", "The ground state's values with spin–orbit coupling are our DFT code's without it, plus the changes that VASP finds in r²SCAN, since our DFT code can't add it with our PAW files that hold 4f electrons in the core."], "values": {"bulk_modulus_GPa": 142, "shear_modulus_GPa": 79.2, "young_modulus_GPa": 200, "poisson_ratio": 0.26, "elastically_stable": true, "elastic_constants_GPa": {"C11": 278, "C12": 99.8, "C13": 126, "C22": 201, "C23": 57.7, "C33": 265, "C44": 67.9, "C55": 104, "C66": 79.3}, "density_g_per_cm3": 7.0, "hydrostatic_bulk_modulus_GPa": 137, "bulk_modulus_bounds_GPa": [137, 146], "shear_modulus_bounds_GPa": [77.6, 80.9], "universal_anisotropy_index": 0.28, "bulk_over_shear_modulus": 1.79, "young_moduli_along_x_y_z_GPa": [190, 165, 207], "linear_compressibilities_along_x_y_z_per_TPa": [1.18, 3.7, 2.41], "longitudinal_sound_speed_km_per_s": 5.94, "transverse_sound_speed_km_per_s": 3.37, "mean_sound_speed_km_per_s": 3.74, "debye_temperature_K": 458, "minimum_lattice_thermal_conductivity_W_per_m_K": 1.2}, "structure": {"cell": {"a": 10.939, "b": 7.546, "c": 7.664}, "sites": [["Nd", "4a", 0, 0, 0], ["Nd", "8g", 0.2267, 0.2939, 0.25], ["Sb", "4b", 0, 0.5, 0], ["O", "4c", 0, 0.4206, 0.25], ["O", "8g", 0.1317, 0.0212, 0.25], ["O", "16h", 0.1258, 0.3144, 0.5345]], "relaxed_in": "r²SCAN", "starting_structure": "a calculated one from the Materials Project"}, "ground_state": {"method": "r²SCAN", "program": "our DFT code", "energy_above_hull_meV_per_atom": 0, "magnetic_order_without_4f_moments": "none"}, "run_times": {"this_property": ["Our DFT code, r²SCAN relaxation in a fixed cell for the elastic constants, 7 runs (22 atoms, 60 k-points): from 10 s (1 step) to 23 s (5 steps) on 16 vCPUs (AMD EPYC), summing to 2.1 min."]}}